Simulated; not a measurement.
{"formula": "MgZn7Se8", "space_group": "F-43m", "property": "a dopant's or impurity's charge states, levels and formation energy", "of": {"defect": "Ru on Mg's site"}, "series": ["Guests on Mg's site in MgZn7Se8 (F-43m)", "Ru on Mg's site in different crystals"], "results": {"r²SCAN": {"method": {"name": "r²SCAN supercell at one k-point, searched from several starting structures in PBEsol, corrected for its size, and set against HSE06's band edges, with the energies of the states that are stable or nearly so from a larger supercell of 128 atoms", "program": "VASP 6.6.1 for the supercells and the alignment of the band edges, and our DFT code for the host's permittivities, gap in HSE06 and competing phases, with our own scripts for the search, the relaxations and the size correction", "known_error": "As it's run here, against 33 measured levels of 4d and 5d metals on a site (21 in Si or Ge), this method was 0.18 eV off on average, or 14% of the gap (35% at worst), and mostly too high, where guessing mid-gap is 26% off. Any that it didn't find in the gap (5) count as at its edge. That passed our mark. The tests of the method as it's run here weren't blind: the calculation, and our rules for which values count, were refined after results on those cases had been seen, though nothing was fitted to them. Formation energies were checked only for 8 interstitial 3d metals in Si, and were 0.43 eV (16%) from measured ones on average, and mostly too low.", "formation_energies": "They are VASP's, all lowered by 0.05 eV, which is our DFT code's difference from it on single points at a charge of 0, each with its own elements. That is because VASP's PAW files here are lighter."}, "values": {"host_band_gap_in_HSE06_eV": 2.5, "stable_charges": [2, 1, 0, -1], "transition_levels": [{"charges": "+2/+1", "above_valence_band_eV": 0.65, "below_conduction_band_eV": 1.85}, {"charges": "+1/0", "above_valence_band_eV": 1.21, "below_conduction_band_eV": 1.28}, {"charges": "0/-1", "above_valence_band_eV": 1.92, "below_conduction_band_eV": 0.58}], "formation_energy_with_fermi_level_at_valence_band_top_eV": {"+2": 0.45, "+1": 1.1, "0": 2.31, "-1": 4.22}, "formation_energy_with_fermi_level_in_mid_gap_eV": 2.31, "growth_for_these_energies": {"favours_the_defect": "most", "chemical_potentials_from_elements_at_0_K_eV": {"Ru": 0.0, "Mg": -2.16}, "in_equilibrium_with": ["the phases into which the crystal would decompose, in its place", "elemental Ru", "solid RuSe₂ from the Materials Project", "solid MgSe from the Materials Project"]}, "unpaired_electrons": {"+2": 0, "+1": 1, "0": null, "-1": 3}, "capture_of_a_carrier": {"charge_before": 2, "captures": "electron", "zero_phonon_line_eV": 1.85, "relaxation_energy_eV": 0.31, "mean_phonon_energy_meV": 22, "huang_rhys_factor": 14.3, "classical_barrier_to_nonradiative_capture_eV": 1.92, "emission_peak_if_radiative_eV": 1.54, "emission_width_at_300_K_eV": 0.31}}, "bader_charges": {"method": "Bader's partition of r²SCAN's density in our DFT code, on VASP's structures and spins, in units of e. They are usually much smaller than formal charges.", "by_the_cell's_charge": {"+2": {"guest": 0.57, "atom_that_it_replaces": 1.64, "nearest_neighbours": [{"element": "Se", "count": 4, "mean_charge": -0.57, "in_the_perfect_crystal": -1.04}]}, "+1": {"guest": 0.55, "atom_that_it_replaces": 1.64, "nearest_neighbours": [{"element": "Se", "count": 4, "mean_charge": -0.66, "in_the_perfect_crystal": -1.04}]}, "0": {"guest": 0.63, "atom_that_it_replaces": 1.64, "nearest_neighbours": [{"element": "Se", "count": 4, "mean_charge": -0.79, "in_the_perfect_crystal": -1.04}]}, "−1": {"guest": 0.35, "atom_that_it_replaces": 1.64, "nearest_neighbours": [{"element": "Se", "count": 4, "mean_charge": -0.8, "in_the_perfect_crystal": -1.04}]}}}, "second_code": {"method": "Our DFT code repeated the stable states in r²SCAN as single points on VASP's structures and spins, with its own PAW files and its own energies of the elements. It then searched each for a lower electronic state, with the spin free and the atoms held. The structures, the band edges, any change in a larger supercell and any hydrogen-like estimate are taken from the first calculation, so those aren't checked.", "levels_above_valence_band": {"(+2/+1)": {"VASP_eV": 0.65, "dft_eV": 0.64, "difference_as_percent_of_the_gap": -0.3}, "(+1/0)": {"VASP_eV": 1.21, "dft_eV": 1.18, "difference_as_percent_of_the_gap": -1.4}, "(0/−1)": {"VASP_eV": 1.92, "dft_eV": 1.93, "difference_as_percent_of_the_gap": 0.5}}, "formation_energy_from_the_elements_in_mid_gap": {"VASP_eV": 4.52, "dft_eV": 4.47, "difference_as_percent": -1.1}, "search_by_charge": {"+2": "It found no state more than 0.05 eV lower.", "+1": "It found no state more than 0.05 eV lower.", "0": "It found no state more than 0.05 eV lower.", "−1": "It found no state more than 0.05 eV lower."}}, "g0w0": {"method": "Our DFT code ran G₀W₀ from r²SCAN, without spin–orbit coupling, on the host's own cell, with a k-mesh of 2×2×2, and on the defect's closed shells, with the supercell's 64 sites and one k-point. A closed shell's quasiparticle gives the level with the atoms held, and our own code corrects that for the cell's size, taking its charge as a point. VASP's energy of the relaxation that follows is added where an electron leaves, and subtracted where one arrives. A level that takes several electrons at once is the mean of its steps. These levels weren't converged in the cell's size or checked against measurements, and a d or f level can depend strongly on the functional from which G₀W₀ starts.", "host's_gap_eV": 2.88, "levels": {"(+2/+1)": {"r²SCAN's_level_as_percent_of_HSE06's_gap": 26, "G₀W₀'s_level_above_its_valence_band_eV": 0.88, "as_percent_of_its_gap": 31, "steps": [{"from_charge": 2, "to_charge": 1, "G₀W₀'s_level_with_the_atoms_held_eV": 1.21, "r²SCAN's_relaxation_energy_eV": 0.31, "change_in_a_larger_supercell_eV": -0.02}]}}}}, "HSE06": {"method": {"name": "HSE06 supercell at one k-point, with the atoms relaxed from where r²SCAN left them after a search in PBEsol, and corrected for its size, with r²SCAN's changes of energy in a larger supercell of 128 atoms", "program": "Our DFT code, after the semilocal runs in VASP 6.6.1, with our own scripts for the search, the relaxations and the size correction", "known_error": "As it's run here, against 33 measured levels of 4d and 5d metals on a site (21 in Si or Ge), this method was 0.12 eV off on average, or 10% of the gap (32% at worst), and mostly too high, where guessing mid-gap is 26% off. Any that it didn't find in the gap (6) count as at its edge. That passed our mark. The tests of the method as it's run here weren't blind: the calculation, and our rules for which values count, were refined after results on those cases had been seen, though nothing was fitted to them."}, "values": {"host_band_gap_eV": 2.5, "stable_charges": [2, 1, 0, -1], "transition_levels": [{"charges": "+2/+1", "above_valence_band_eV": 0.46, "below_conduction_band_eV": 2.04}, {"charges": "+1/0", "above_valence_band_eV": 0.95, "below_conduction_band_eV": 1.55}, {"charges": "0/-1", "above_valence_band_eV": 1.95, "below_conduction_band_eV": 0.55}], "capture_of_a_carrier": {"charge_before": -1, "captures": "hole", "zero_phonon_line_eV": 1.95, "relaxation_energy_eV": 0.17, "mean_phonon_energy_meV": null, "huang_rhys_factor": null, "classical_barrier_to_nonradiative_capture_eV": null, "emission_peak_if_radiative_eV": 1.78, "emission_width_at_300_K_eV": 0.22}}}, "DD-RSH-CAM": {"method": {"name": "DD-RSH-CAM supercell at one k-point, with the atoms relaxed from where r²SCAN left them after a search in PBEsol, and corrected for its size, with r²SCAN's changes of energy in a larger supercell of 128 atoms", "program": "Our DFT code, after the semilocal runs in VASP 6.6.1, with our own scripts for the search, the relaxations and the size correction", "known_error": "As it's run here, against 31 measured levels of 4d and 5d metals on a site (21 in Si or Ge), this method was 0.17 eV off on average, or 13% of the gap (32% at worst), and mostly too high, where guessing mid-gap is 25% off. Any that it didn't find in the gap (6) count as at its edge. That passed our mark. It gave no value for 2 more. The tests of the method as it's run here weren't blind: the calculation, and our rules for which values count, were refined after results on those cases had been seen, though nothing was fitted to them."}, "values": {"host_band_gap_eV": 3.2, "stable_charges": [2, 1, 0, -1], "transition_levels": [{"charges": "+2/+1", "above_valence_band_eV": 0.58, "below_conduction_band_eV": 2.62}, {"charges": "+1/0", "above_valence_band_eV": 0.78, "below_conduction_band_eV": 2.42}, {"charges": "0/-1", "above_valence_band_eV": 2.41, "below_conduction_band_eV": 0.79}], "capture_of_a_carrier": {"charge_before": -1, "captures": "hole", "zero_phonon_line_eV": 2.41, "relaxation_energy_eV": 0.18, "mean_phonon_energy_meV": 26, "huang_rhys_factor": 7.0, "classical_barrier_to_nonradiative_capture_eV": 6.73, "emission_peak_if_radiative_eV": 2.22, "emission_width_at_300_K_eV": 0.24}}}}, "formation_energy_from_the_elements_in_mid_gap": {"about": "The guest comes from its element at 0 K, and any atom that it replaces returns to its own, so no compound limits their chemical potentials. The Fermi level is in the middle of HSE06's gap, and each method has its own lowest charge there. The elements have r²SCAN's structures and magnetic orders in each method, but for weak moments and moves worth under 0.05 eV, and any change that r²SCAN found in a larger supercell is added in each. Unless it's noted otherwise, the r²SCAN and rev-vdW-DF2 values are VASP's, shifted by our DFT code's difference from it on single points in r²SCAN. The HSE06 value comes from the same code and supercells as its levels, with no dispersion forces. The rev-vdW-DF2 value comes from single points in VASP on r²SCAN's structures and spins, at each charge within 0.5 eV of the lowest in r²SCAN. HSE06's and rev-vdW-DF2's formation energies haven't been checked against measurements. The charge in mid-gap is 0 in r²SCAN, 0 in HSE06, +1 in rev-vdW-DF2. HSE06's value rests on elemental Ru, and a hybrid is poorly suited to a metal with partly filled d bands.", "r²SCAN": {"program": "VASP, shifted towards our DFT code", "charge": 0, "energy_eV": 4.47}, "HSE06": {"program": "our DFT code", "charge": 0, "energy_eV": 3.81, "by_charge_with_fermi_level_at_valence_band_top_eV": {"+2": 2.4, "+1": 2.86, "0": 3.81, "−1": 5.75}}, "rev-vdW-DF2": {"program": "VASP, shifted towards our DFT code", "charge": 1, "energy_eV": 4.51}, "agreement": {"on_the_sign": "they agree", "spread_eV": 0.7, "spread_as_percent_of_the_mean_size": 16}}, "explaining_quantities": {"about": "These are for the first supercell, and the charges that came out stable, except those whose energy is only an estimate. Each functional relaxes from the last one's structure, and stops once it's predicted to gain under 8 meV more (16 in r²SCAN, after its first step), so distances may be a few hundredths of an Å off its own minimum, or still the last one's. One k-point can split bonds that should be equal, by as much as 6% for a soft centre in a narrow gap, and so a splitting of that size doesn't show a real distortion. A guest's move off its site may be false too. Orbitals are Kohn–Sham ones at the supercell's one k-point, which misses the band edges, and count from that functional's own valence-band top with no correction for the cell's charge, so they aren't transition levels. The nearest atoms needn't all be bonded.", "host_band_edges_on_r²SCAN's_structure_with_the_mean_potentials_aligned": {"r²SCAN": {"valence_band_top_eV": 0.0, "conduction_band_bottom_eV": 1.95}, "HSE06": {"valence_band_top_eV": -0.34, "conduction_band_bottom_eV": 2.16}}, "host_static_permittivity_in_r²SCAN_principal_values": [9.2, 9.2, 9.2], "r²SCAN": {"moments_and_shares": "within VASP's atomic spheres", "nearest_atoms_of_the_replaced_atom_Å": {"Se": [2.52, 2.52, 2.52, 2.52]}, "by_charge": {"+2": {"nearest_atoms_Å": {"Se": [2.37, 2.37, 2.37, 2.37]}, "guest_off_its_site_Å": 0.04, "largest_move_of_a_host_atom_Å": 0.19, "the_cell's_moment_μB": 0, "highest_filled_orbital": {"eV": -0.15, "percent_on_the_guest": 28}, "lowest_empty_orbital": {"eV": 0.95, "percent_on_the_guest": 62}}, "+1": {"nearest_atoms_Å": {"Se": [2.4, 2.4, 2.4, 2.45]}, "guest_off_its_site_Å": 0.07, "largest_move_of_a_host_atom_Å": 0.17, "the_cell's_moment_μB": 1, "moment_on_the_guest_μB": 0.69, "highest_filled_orbital": {"eV": 0.56, "percent_on_the_guest": 56}, "lowest_empty_orbital": {"eV": 1.23, "percent_on_the_guest": 61}}, "0": {"is_settled": false, "nearest_atoms_Å": {"Se": [2.52, 2.52, 2.52, 2.52]}, "guest_off_its_site_Å": 0.01, "largest_move_of_a_host_atom_Å": 0.03, "the_cell's_moment_μB": 4, "moment_on_the_guest_μB": 2.87, "highest_filled_orbital": {"eV": 0.76, "percent_on_the_guest": 81}, "lowest_empty_orbital": {"eV": 1.33, "percent_on_the_guest": 85}}, "-1": {"nearest_atoms_Å": {"Se": [2.5, 2.5, 2.5, 2.5]}, "guest_off_its_site_Å": 0.01, "largest_move_of_a_host_atom_Å": 0.05, "the_cell's_moment_μB": 3, "moment_on_the_guest_μB": 2.22, "highest_filled_orbital": {"eV": 1.56, "percent_on_the_guest": 85}, "lowest_empty_orbital": {"eV": 2.77, "percent_on_the_guest": 13}}}}, "HSE06": {"moments_and_shares": "Hirshfeld's and Voronoi's, in our DFT code", "nearest_atoms_of_the_replaced_atom_Å": {"Se": [2.52, 2.52, 2.52, 2.52]}, "by_charge": {"+2": {"nearest_atoms_Å": {"Se": [2.35, 2.36, 2.36, 2.36]}, "guest_off_its_site_Å": 0.03, "largest_move_of_a_host_atom_Å": 0.2, "the_cell's_moment_μB": 0, "highest_filled_orbital": {"eV": -0.23, "percent_on_the_guest": 6}, "lowest_empty_orbital": {"eV": 1.54, "percent_on_the_guest": 46}}, "+1": {"nearest_atoms_Å": {"Se": [2.38, 2.38, 2.38, 2.44]}, "guest_off_its_site_Å": 0.08, "largest_move_of_a_host_atom_Å": 0.19, "the_cell's_moment_μB": 1, "moment_on_the_guest_μB": 0.7, "highest_filled_orbital": {"eV": 0.37, "percent_on_the_guest": 36}, "lowest_empty_orbital": {"eV": 1.87, "percent_on_the_guest": 48}}, "0": {"no_atom_moved_in_this_functional": true, "nearest_atoms_Å": {"Se": [2.52, 2.52, 2.52, 2.52]}, "guest_off_its_site_Å": 0.01, "largest_move_of_a_host_atom_Å": 0.03, "the_cell's_moment_μB": 4, "moment_on_the_guest_μB": 2.99, "highest_filled_orbital": {"eV": 0.38, "percent_on_the_guest": 26}, "lowest_empty_orbital": {"eV": 2.26, "percent_on_the_guest": 74}}, "-1": {"nearest_atoms_Å": {"Se": [2.51, 2.51, 2.51, 2.51]}, "guest_off_its_site_Å": 0.01, "largest_move_of_a_host_atom_Å": 0.03, "the_cell's_moment_μB": 3, "moment_on_the_guest_μB": 2.32, "highest_filled_orbital": {"eV": 1.33, "percent_on_the_guest": 74}, "lowest_empty_orbital": {"eV": 3.38, "percent_on_the_guest": 2}}}}, "DD-RSH-CAM": {"moments_and_shares": "Hirshfeld's and Voronoi's, in our DFT code", "nearest_atoms_of_the_replaced_atom_Å": {"Se": [2.51, 2.51, 2.51, 2.51]}, "by_charge": {"+2": {"nearest_atoms_Å": {"Se": [2.34, 2.34, 2.34, 2.34]}, "guest_off_its_site_Å": 0.03, "largest_move_of_a_host_atom_Å": 0.2, "the_cell's_moment_μB": 0, "highest_filled_orbital": {"eV": -0.25, "percent_on_the_guest": 3}, "lowest_empty_orbital": {"eV": 2.1, "percent_on_the_guest": 46}}, "+1": {"nearest_atoms_Å": {"Se": [2.38, 2.39, 2.38, 2.46]}, "guest_off_its_site_Å": 0.09, "largest_move_of_a_host_atom_Å": 0.18, "the_cell's_moment_μB": 1, "moment_on_the_guest_μB": 0.8, "highest_filled_orbital": {"eV": 0.16, "percent_on_the_guest": 29}, "lowest_empty_orbital": {"eV": 2.38, "percent_on_the_guest": 48}}, "0": {"nearest_atoms_Å": {"Se": [2.53, 2.53, 2.53, 2.54]}, "guest_off_its_site_Å": 0.01, "largest_move_of_a_host_atom_Å": 0.03, "the_cell's_moment_μB": 4, "moment_on_the_guest_μB": 3.16, "highest_filled_orbital": {"eV": 0.23, "percent_on_the_guest": 17}, "lowest_empty_orbital": {"eV": 3.16, "percent_on_the_guest": 73}}, "-1": {"nearest_atoms_Å": {"Se": [2.52, 2.53, 2.53, 2.53]}, "guest_off_its_site_Å": 0.01, "largest_move_of_a_host_atom_Å": 0.04, "the_cell's_moment_μB": 3, "moment_on_the_guest_μB": 2.45, "highest_filled_orbital": {"eV": 1.25, "percent_on_the_guest": 73}, "lowest_empty_orbital": {"eV": 4.09, "percent_on_the_guest": 1}}}}}, "structure": {"host": {"relaxed_in": "r²SCAN", "relaxed_by": "our DFT code", "cell": {"a": 11.404}, "sites": [["Mg", "4a", 0, 0, 0], ["Zn", "4b", 0.5, 0.5, 0.5], ["Zn", "24g", 0.0001, 0.25, 0.25], ["Se", "16e", 0.128, 0.128, 0.128], ["Se", "16e", 0.6251, 0.6251, 0.6251]], "starting_structure": "an ordered model of a disordered alloy, made by putting other elements into a structure from the Materials Project or the Crystallography Open Database and relaxing it with the learned potential PET-OMat"}, "defect_in_r²SCAN": {"supercell_vectors_Å": [[0.0, 11.404, 0.0], [-11.404, 0.0, 0.0], [0.0, 0.0, 11.404]], "the_16_nearest_atoms_from_the_guest_by_charge_Å": {"+2": [["Se", -1.37, -1.37, 1.36], ["Se", 1.35, -1.41, -1.35], ["Se", -1.41, 1.35, -1.35], ["Se", 1.35, 1.35, 1.41], ["Zn", 2.84, 2.84, -0.02], ["Zn", 2.84, 0.03, -2.85], ["Zn", 0.03, 2.84, -2.85], ["Zn", -0.09, 2.85, 2.9], ["Zn", -2.9, -0.09, -2.85], ["Zn", 2.85, -0.09, 2.9], ["Zn", -0.09, -2.9, -2.85], ["Zn", 2.85, -2.9, 0.08], ["Zn", -2.9, 2.85, 0.09], ["Zn", -2.89, 0.04, 2.88], ["Zn", 0.04, -2.89, 2.88], ["Zn", -2.89, -2.89, -0.05]], "+1": [["Se", -1.29, 1.43, -1.43], ["Se", 1.43, 1.44, 1.29], ["Se", 1.44, -1.27, -1.44], ["Se", -1.42, -1.41, 1.42], ["Zn", 2.87, -2.78, 0.0], ["Zn", 0.0, -2.78, -2.87], ["Zn", 2.87, 0.01, 2.79], ["Zn", -2.79, 0.01, -2.87], ["Zn", 0.0, 2.88, 2.78], ["Zn", -2.79, 2.88, 0.0], ["Zn", 0.04, -2.84, 2.84], ["Zn", -2.85, -2.84, -0.04], ["Zn", -2.85, 0.05, 2.85], ["Zn", 0.08, 2.9, -2.9], ["Zn", 2.9, 2.91, -0.09], ["Zn", 2.91, 0.1, -2.91]], "0, not settled": [["Se", 1.44, -1.45, -1.47], ["Se", -1.46, -1.44, 1.47], ["Se", 1.44, 1.45, 1.48], ["Se", -1.46, 1.45, -1.46], ["Zn", 2.82, 2.83, 0.0], ["Zn", 0.0, 2.84, -2.84], ["Zn", 2.83, -2.85, 0.01], ["Zn", -2.85, 2.83, 0.02], ["Zn", -2.85, -2.84, 0.0], ["Zn", 2.85, -0.01, -2.85], ["Zn", -2.86, -0.02, -2.84], ["Zn", 2.84, -0.01, 2.86], ["Zn", -0.01, -2.85, 2.85], ["Zn", -0.02, -2.86, -2.84], ["Zn", -0.03, 2.85, 2.86], ["Zn", -2.87, 0.0, 2.86]], "-1": [["Se", -1.44, -1.44, 1.44], ["Se", 1.45, 1.45, 1.44], ["Se", 1.45, -1.44, -1.45], ["Se", -1.44, 1.45, -1.45], ["Zn", -0.03, -2.83, 2.82], ["Zn", -2.82, -2.83, 0.03], ["Zn", -2.83, -0.03, 2.83], ["Zn", -2.82, 0.04, -2.83], ["Zn", 2.83, 0.04, 2.82], ["Zn", -2.82, 2.83, -0.04], ["Zn", 2.83, -2.83, -0.04], ["Zn", 0.04, 2.83, 2.82], ["Zn", 0.04, -2.83, -2.83], ["Zn", -0.03, 2.83, -2.83], ["Zn", 2.83, 2.83, 0.03], ["Zn", 2.83, -0.03, -2.83]]}}}, "notes": {"on all the methods": ["Charges from +4 to −2 were calculated, in a supercell of 64 atoms whose images lie 11.4 Å apart. There, at one mean-value k-point, away from Γ, VASP relaxed 60 defect structures with PBEsol, and then, with r²SCAN, the best at each charge that the defect held. A relaxation stops, often at its first step in the second functional, once it is predicted to gain under 4 meV more in the first or 8 meV in the second (16 after its first step), and that gain is counted. One that runs out of steps may have up to 50 meV left. The size correction (after Kumagai and Oba) uses a static permittivity of 9.2. Of the structures in PBEsol, 28 began from random distortions, at charges of +3, +2, +1, 0 and −1. Where PBEsol left other forms near the best there, the lowest few were relaxed in r²SCAN too. That stage found no clearly lower state that is counted.", "An electron that might trap itself beside it wasn't sought.", "Only the nearest neighbours are listed, so longer bonds may be left out.", "Every value leaves out spin–orbit coupling, which in r²SCAN narrows the host's gap by 0.12 eV (6%).", "The host was relaxed with its symmetry kept. On a coarser k-mesh that both codes took, VASP's gap with the supercell's PAW files differs from our DFT code's in HSE06 by −0.019 eV (−0.7%), and in DD-RSH-CAM by −0.023 eV (−0.7%).", "DD-RSH-CAM's share of exact exchange comes from the electronic permittivity in r²SCAN, and wasn't made self-consistent. Fitted to the screening in the random-phase approximation on r²SCAN's bands, its inverse range is 1.22 Å⁻¹.", "The search can still miss a lower structure. In 91 settled defects of a random sample, twelve further random starting structures at each charge that they held lowered the least energy at some Fermi level by over 0.1 eV in 11, in r²SCAN's first supercell. The median of those falls was 0.4 eV (17% of the gap), and the largest 1.9 eV. Counting unstable charges too, 27 of 424 states fell by over 0.1 eV. This record's values include no such further random structures.", "To scale any error here, 0.1 eV is 4% of this crystal's gap in HSE06. The tests and other runs of ours that the methods' notes cite mostly used earlier builds of the programs."], "on r²SCAN": ["Aligned by the mean electrostatic potential, HSE06's valence-band top lies 0.34 eV below r²SCAN's, and its conduction-band bottom 0.20 eV above r²SCAN's, whose gap is 1.95 eV with the supercell's settings. Unless it is said below, a deep level stays put while those edges move, so its depth changes by that edge's shift.", "With r²SCAN, VASP also relaxed the states that are stable or nearly so in a larger supercell, of 128 atoms whose images lie 16.1 Å apart, and corrected them likewise. That changed their energies by +0.12 eV at +2, +0.10 eV at +1, +0.01 eV at 0 and +0.04 eV at −1. The results include those changes, while the structures and the relaxation that follows a capture are the first cell's. Any other charge takes the change of the nearest one that was repeated. Counting from the valence-band top, the first cell alone gave (+2/+1) at 0.67 eV; (+1/0) at 1.30 eV; (0/−1) at 1.89 eV.", "At a charge of 0, with four unpaired electrons and 84% of the atoms' spin on one Ru, it has 4 Se at 2.52 Å, where Mg had 4 Se at 2.53 Å. At a charge of −1, with three unpaired electrons and 88% of the atoms' spin on one Ru, it has 4 Se at 2.50 Å, where Mg had 4 Se at 2.53 Å. At a charge of +1, with one unpaired electron and 80% of the atoms' spin on one Ru, it has 4 Se at 2.40 to 2.45 Å, where Mg had 4 Se at 2.53 Å. At a charge of +2, it has 4 Se at 2.37 Å, where Mg had 4 Se at 2.53 Å.", "These energies put the crystal 8 meV per atom above its competing phases of other formulas, which is within the functional's error, so it is taken as level with them, which narrows the chemical potentials' range or fixes them.", "At a charge of +2 the defect can capture an electron from the conduction-band bottom, which frees 1.85 eV. The atoms then move, by 3.4 amu^½ Å in mass-weighted distance, and give 0.31 eV to phonons, so the emission peaks at 1.54 eV. Of that relaxation, 0.07 eV is the correction for the cell's size, mostly for the ions' polarisation beyond it. The motion and its forces are only those within the cell. By the forces that set off that motion, the phonons' mean energy is 22 meV, and so the Huang–Rhys factor is 14. That makes the band 0.19 eV wide at half its height in the cold, and 0.31 eV at 300 K. The two states' parabolas cross 1.9 eV up, which is the classical barrier to capture without light. Any error in HSE06's gap passes into these energies. Stiff modes rule the phonons' mean energy, so the Huang–Rhys factor is a lower bound. This isn't the light of a transition within Ru's own d or f shells, which wasn't calculated. In our tests of an earlier version of this method in GaN, emission peaks were 0.15 to 0.9 eV too low, or 4 to 26% of its gap.", "Where Ru has a partly filled d or f shell, its levels are less sure, since r²SCAN misplaces such a shell. The spin isn't settled, since in the first supercell, with two unpaired electrons the charge of 0 lies only about 0.01 eV higher than with four.", "These numbers aren't settled, and are only for information. With the Fermi level at the valence-band top, the formation energy came out at 1.86 eV at a charge of +4.", "With the Fermi level at the valence-band top, the formation energy is 7.89 eV at a charge of −2. By these runs that charge is never stable, and in a larger cell the defect may not keep it.", "HSE06 often makes so wide a gap too narrow, by a few tenths of an eV or, in the widest, by over 2 eV, so levels may lie further from one edge or both than is given, and one just inside the true gap may be missed. The edges' error also passes into the formation energies of charged states, and of those with a shallow or localised carrier.", "The chemical potentials rest on energies at 0 K in r²SCAN, by our DFT code, of the elements, the host and any competing phases, each relaxed within its symmetry and searched for lower magnetic states in small cells. Those phases were picked from lists of known and predicted crystals by earlier calculations and learned potentials' estimates, so one may have been missed. Unmeasured cells that seem to be only the host with a little of the guest weren't counted."], "on HSE06": ["Our DFT code then relaxed the perfect cell and eight of the defect's structures in HSE06, on the same lattice. The perfect cell's atoms hardly moved. The valence-band top and the gap of 2.50 eV are HSE06's by our DFT code for the crystal's own cell, whose atoms were relaxed likewise, but on a k-mesh and with its symmetry kept. That hardly changed the gap.", "At each structure's end our DFT code searched for a lower electronic state, with the net spin free. The atoms were held in that search, so it can miss a state that is lower only once they have moved. For the states that count it found none more than 0.03 eV lower.", "With r²SCAN, VASP also relaxed the states that are stable or nearly so in a larger supercell, of 128 atoms whose images lie 16.1 Å apart, and corrected them likewise. That changed their energies by +0.12 eV at +2, +0.10 eV at +1, +0.01 eV at 0 and +0.04 eV at −1. HSE06 wasn't run in that cell, and its energies at those charges are given the same changes. Any other charge takes the change of the nearest one that was repeated.", "As the Fermi level rises through the gap, the defect's charge goes from +2 to +1, then 0, then −1. (+2/+1) lies 0.46 eV above the valence-band top and 2.04 eV below the conduction-band bottom. (+1/0) lies 0.95 eV above the valence-band top and 1.55 eV below the conduction-band bottom. (0/−1) lies 1.95 eV above the valence-band top and 0.55 eV below the conduction-band bottom.", "Counting from the valence-band top, the study from r²SCAN's energies, in the same gap, has (+2/+1) at 0.65 eV; (+1/0) at 1.21 eV; (0/−1) at 1.92 eV.", "At a charge of 0, with four unpaired electrons and 75% of the atoms' spin on one Ru, it has 4 Se at 2.52 Å, where Mg had 4 Se at 2.53 Å. At a charge of +1, with one unpaired electron and 69% of the atoms' spin on one Ru, it has 4 Se at 2.38 to 2.44 Å, where Mg had 4 Se at 2.53 Å. At a charge of −1, with three unpaired electrons and 77% of the atoms' spin on one Ru, it has 4 Se at 2.51 Å, where Mg had 4 Se at 2.53 Å. At a charge of +2, it has 4 Se at 2.36 Å, where Mg had 4 Se at 2.53 Å.", "In HSE06 some of the charge is in a band at a charge of −2, so that state is left out.", "The defect's own relaxation in HSE06 gained 0.04 eV at +4, 0.04 eV at +3, 0.01 eV at +2, 0.01 eV at +1, 0.00 eV at 0 and 0.01 eV at −1.", "At a charge of −1 the defect can capture a hole from the valence-band top, which frees 1.95 eV. The atoms then move, by 1.3 amu^½ Å in mass-weighted distance, and give 0.17 eV to phonons, so the emission peaks at 1.78 eV. Of that relaxation, 0.09 eV is the correction for the cell's size, mostly for the ions' polarisation beyond it. The motion and its forces are only those within the cell. They relax too little within the cell for the phonons' energy to be told from noise, but by a classical estimate the band is 0.22 eV wide at half its height at 300 K. As it came, that energy is 26 meV, for a Huang–Rhys factor of 6.6, which is only for information. The two states' parabolas cross 4.7 eV up, which is the classical barrier to capture without light. Any error in HSE06's gap passes into these energies. This isn't the light of a transition within Ru's own d or f shells, which wasn't calculated. With so little relaxation the barrier can't be told from noise either. This hybrid's light, as it's calculated here, wasn't checked against measurement.", "Where Ru has a partly filled d or f shell, its levels are less sure, since its starting structures and spins come from semilocal functionals, and a hybrid too can misplace such a shell.", "HSE06 often makes so wide a gap too narrow, by a few tenths of an eV or, in the widest, by over 2 eV, so levels may lie further from one edge or both than is given, and one just inside the true gap may be missed."], "on DD-RSH-CAM": ["Our DFT code then relaxed the perfect cell and eight of the defect's structures in DD-RSH-CAM, on the same lattice. The perfect cell's atoms moved by up to 0.01 Å, which gained 0.02 eV, and the defect's structures were given the same moves beforehand. The valence-band top and the gap of 3.20 eV are DD-RSH-CAM's by our DFT code for the crystal's own cell, whose atoms were relaxed likewise, but on a k-mesh and with its symmetry kept. That hardly changed the gap. DD-RSH-CAM's share of exact exchange falls from 100% at short range to 16% at long range, which is the inverse of the crystal's electronic permittivity, and is half way between at 0.4 Å.", "At each structure's end our DFT code searched for a lower electronic state, with the net spin free. The atoms were held in that search, so it can miss a state that is lower only once they have moved. For the states that count it found none more than 0.03 eV lower.", "With r²SCAN, VASP also relaxed the states that are stable or nearly so in a larger supercell, of 128 atoms whose images lie 16.1 Å apart, and corrected them likewise. That changed their energies by +0.12 eV at +2, +0.10 eV at +1, +0.01 eV at 0 and +0.04 eV at −1. DD-RSH-CAM wasn't run in that cell, and its energies at those charges are given the same changes. Any other charge takes the change of the nearest one that was repeated.", "As the Fermi level rises through the gap, the defect's charge goes from +2 to +1, then 0, then −1. (+2/+1) lies 0.58 eV above the valence-band top and 2.62 eV below the conduction-band bottom. (+1/0) lies 0.78 eV above the valence-band top and 2.42 eV below the conduction-band bottom. (0/−1) lies 2.41 eV above the valence-band top and 0.79 eV below the conduction-band bottom.", "Counting from the valence-band top, the study from r²SCAN's energies, in HSE06's gap of 2.5 eV, has (+2/+1) at 0.65 eV; (+1/0) at 1.21 eV; (0/−1) at 1.92 eV. That puts (+2/+1) 1.85 eV, (+1/0) 1.28 eV and (0/−1) 0.58 eV below HSE06's conduction-band bottom.", "At a charge of 0, with four unpaired electrons and 79% of the atoms' spin on one Ru, it has 4 Se at 2.54 Å, where Mg had 4 Se at 2.52 Å. At a charge of +1, with one unpaired electron and 77% of the atoms' spin on one Ru, it has 4 Se at 2.38 to 2.46 Å, where Mg had 4 Se at 2.52 Å. At a charge of −1, with three unpaired electrons and 82% of the atoms' spin on one Ru, it has 4 Se at 2.53 Å, where Mg had 4 Se at 2.52 Å. At a charge of +2, it has 4 Se at 2.34 Å, where Mg had 4 Se at 2.52 Å.", "In DD-RSH-CAM some of the charge is in a band at a charge of +4, +3 and −2, so those are left out.", "The defect's own relaxation in DD-RSH-CAM gained 0.01 eV at +2, 0.01 eV at +1, 0.02 eV at 0 and 0.03 eV at −1.", "At a charge of −1 the defect can capture a hole from the valence-band top, which frees 2.41 eV. The atoms then move, by 1.3 amu^½ Å in mass-weighted distance, and give 0.18 eV to phonons, so the emission peaks at 2.22 eV. Of that relaxation, 0.09 eV is the correction for the cell's size, mostly for the ions' polarisation beyond it. The motion and its forces are only those within the cell. By the forces that set off that motion, the phonons' mean energy is 26 meV, and so the Huang–Rhys factor is 7.0. That makes the band 0.16 eV wide at half its height in the cold, and 0.24 eV at 300 K. The two states' parabolas cross 6.7 eV up, which is the classical barrier to capture without light. Any error in DD-RSH-CAM's gap passes into these energies. Stiff modes rule the phonons' mean energy, so the Huang–Rhys factor is a lower bound. This isn't the light of a transition within Ru's own d or f shells, which wasn't calculated. This hybrid's light, as it's calculated here, wasn't checked against measurement.", "Where Ru has a partly filled d or f shell, its levels are less sure, since its starting structures and spins come from semilocal functionals, and a hybrid too can misplace such a shell.", "The charge +1 is stable by only 0.10 eV, which is within this method's error, so it may not be stable at all."]}, "run_times": ["HSE06 single point, with a search for lower states, in our DFT code, 2 runs (64 atoms): 500 to 1,428 s each on 8 vCPUs (Intel Xeon).", "HSE06 relaxation, with a search for lower states, in our DFT code, 9 runs (64 atoms): 137 to 4,045 s each on 8 vCPUs (AMD EPYC, Intel Xeon).", "HSE06 band edges of the host in our DFT code, 2 runs (16 atoms): 35 to 50 s each on 16 vCPUs (AMD EPYC, Intel Xeon).", "HSE06 relaxation of the host's own cell in our DFT code (16 atoms): 105 s on 8 vCPUs (Intel Xeon).", "DD-RSH-CAM single point, with a search for lower states, in our DFT code, 2 runs (64 atoms): 1,095 to 3,162 s each on 8 vCPUs (Intel Xeon).", "DD-RSH-CAM relaxation, with a search for lower states, in our DFT code, 9 runs (64 atoms): 589 to 10,430 s each on 8 vCPUs (AMD EPYC, Intel Xeon).", "DD-RSH-CAM band edges of the host in our DFT code, 2 runs (16 atoms): 53 to 81 s each on 16 vCPUs (AMD EPYC, Intel Xeon).", "DD-RSH-CAM relaxation of the host's own cell in our DFT code (16 atoms): 224 s on 8 vCPUs (Intel Xeon).", "HSE06 single point of a reference in our DFT code, 2 runs (2 atoms): 19 to 35 s each on 8 vCPUs (AMD EPYC).", "r²SCAN single point, with a search for lower states, in our DFT code, 5 runs (64 atoms): 57 to 492 s each on 8 vCPUs (AMD EPYC, Intel Xeon).", "r²SCAN single point of a reference in our DFT code, 2 runs (2 atoms): 3 to 6 s each on 8 vCPUs (AMD EPYC).", "G₀W₀ of the host in our DFT code (16 atoms): 23 s on 16 vCPUs (AMD EPYC).", "G₀W₀ of a doped supercell in our DFT code (64 atoms): 123 s on 16 vCPUs (Intel Xeon)."]}